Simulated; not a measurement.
{"material": "amorphous La₂Si₂O₇", "defect": "interstitial Na", "method": "These results are calculated by density functional theory, in the hybrid HSE06 unless a key names another functional. The film is modelled by 6 periodic cells, with no surface, which were chosen from 8 for a low energy, a wide gap and few dangling bonds. First the learned potential PET-MAD-S 1.6 quenched them from the melt at about 70 K/ps, with springs to keep hot anions from pairing. r²SCAN then aged each by keeping whichever of over 100 local disturbances lowered it, and r²SCAN+rVV10 relaxed it to zero stress. Plain r²SCAN then relaxed its atoms once more. Each site is a random hollow of a cell. The film only relaxes about the defect, and isn't melted or annealed with it, so an impurity that was there during growth may be bonded otherwise. The search can move the defect by a bond or more, and to another place at each charge. Our plane-wave PAW DFT code relaxed each charge at fixed volume and spin, first in r²SCAN (500 eV) from distorted starts and from the neighbouring charges' structures, and then in HSE06 (450 eV) from the best of those, at Γ. Spin–orbit coupling and zero-point motion are left out. Charged cells have Kumagai and Oba's correction, and vertical levels that of Gake et al., both in our own code, with the film's dielectric constants from perturbation theory in r²SCAN, at Γ in one to three of its cells.", "known_error": "In our tests, mostly on vacancies, H and main-group guests in oxides and nitrides, a site's thermodynamic level in HSE06 moved by 0.05 eV in VASP at the same structures (root mean square), by 0.2 in a cell four times as large, and by 0.2 with 60% more starts, which moved a mean of six sites by 0.1. Most hardly moved, and a few by 1 eV or more. Those starts moved HSE06's vertical levels by 0.4 eV, and formation energies in both HSE06 and r²SCAN by 0.2, apart from two sites in Si₃N₄. Where we compared them, HSE06's gaps of such cells lay from about 1.5 eV under measured ones (SiO₂ and AlN) to about 1 over (Nb₂O₅), so whether a level near an edge is in a real film's gap isn't settled.", "check_against_measurements": "In HSE06, eleven vertical levels in amorphous oxides were 0.9 eV from measured absorption, photoemission and detrapping energies (root mean square), which misses our bar of 0.6, though an absorption also has the attraction that these leave out. The error in a change was 1.2 eV, against 2.1 for predicting none. HSE06's thermodynamic levels in two silicate glasses failed against redox potentials in melts: under 80% of pairs were in order, and changes were worse than predicting none. A melt compensates each charge and these cells don't, and the errors follow the defect's charge, by about 1 eV for each unit.", "definitions": "A level is the Fermi level at which two relaxed charges are equal in energy, whatever barrier lies between them. A vertical level keeps the atoms of its first charge, and has no attraction between electron and hole. Each method's edges are its own highest filled and lowest empty levels of the same cell with nothing added. They can be tail states, and they and the film's own traps can lie on the miscoordinated atoms that a fast quench leaves. U is the level at which a charge gains an electron less that at which it loses one. It is given only at sites where every carrier is on or beside the defect, and the spin on the Na changes in both steps with no bond between anions made or broken, so its mean needn't be the difference of the mean levels. A carrier counts as spread if under about half of it lies in a sphere of 15 atoms' volume. So small a cell can't hold a shallow, hydrogen-like state. A state with no unpaired electron is spin-restricted. Each method has its own state of each charge, which is the lowest that it found, except that one with a spread carrier has to be 0.7 eV lower to count, and one with a carrier trapped elsewhere 0.5 eV. Charges that weren't tried can be lower, as the film itself can trap further carriers. A bond is any contact within 0.45 Å of the covalent radii's sum that no third atom bridges at over 80°. Formation energies have the Fermi level at the method's own valence edge, and exchange atoms with bcc Na. They leave out what the glass itself gained, where undoing the defect shows a gain. If the Na held all the change, its formal valence would be the charge.", "charges_tried": ["+1", "0"], "sites": 6, "levels": [{"charges": "+1/0", "above_valence_edge_in_hse06_ev": {"mean": 5.01, "standard_deviation": 0.31, "sites": 6}, "below_conduction_edge_in_hse06_ev": {"mean": 0.82, "standard_deviation": 0.14, "sites": 6}, "above_valence_edge_by_site_in_hse06_ev": [5.42, 5.27, 5.06, 4.98, 4.55, 4.81], "above_valence_edge_where_all_carriers_are_on_or_beside_the_defect_in_hse06_ev": {"mean": 5.16, "standard_deviation": 0.15, "sites": 2}, "above_valence_edge_in_r2scan_ev": {"mean": 4.15, "standard_deviation": 0.28, "sites": 6}, "notes_on_hse06": ["At 4 of the 6 sites a carrier lies mainly on the film's atoms beyond the defect's first neighbours at charge 0, in a trap that the film has anyway or that the defect made."]}], "vertical_levels": [{"from_charge": "0", "to_charge": "+1", "above_valence_edge_in_hse06_ev": {"mean": 4.23, "sites": 1}, "below_conduction_edge_in_hse06_ev": {"mean": 1.66, "sites": 1}, "above_valence_edge_by_site_in_hse06_ev": [null, 4.23, null, null, null, null], "notes_on_hse06": ["At 5 of the 6 sites there is no value, as a carrier lay away from the defect, the orbital nearest the gap wasn't the defect's, the changed state wasn't found on it, or a calculation failed. The mean leaves such sites out."]}], "states_in_hse06": [{"charge": "+1", "sites_where_it_is_the_lowest_of_the_charges_tried_somewhere_in_the_gap": 6, "sites_by_unpaired_electrons": {"0": 6}, "bonds_of_the_added_Na": {"O": {"mean_number": 5.0, "mean_length_angstrom": 2.38}, "La": {"mean_number": 0.2, "mean_length_angstrom": 3.4}}, "formation_energy_in_r2scan_ev": {"mean": -3.36, "standard_deviation": 0.7, "sites": 6}}, {"charge": "0", "sites_by_where_its_carriers_lie": {"some trapped elsewhere in the film": 4, "on or beside the defect": 2}, "sites_where_it_is_the_lowest_of_the_charges_tried_somewhere_in_the_gap": 6, "sites_by_unpaired_electrons": {"1": 6}, "sites_by_element_with_most_spin": {"La": 5, "Na": 1}, "the_guests_spin_and_bonds_are_of": "the 2 of these sites with no carrier elsewhere", "spin_on_the_added_Na_where_the_state_has_unpaired_electrons": {"mean": 0.22, "standard_deviation": 0.09, "sites": 2}, "bonds_of_the_added_Na": {"O": {"mean_number": 4.5, "mean_length_angstrom": 2.39}, "La": {"mean_number": 0.5, "mean_length_angstrom": 3.33}}, "formation_energy_in_r2scan_ev": {"mean": 0.79, "standard_deviation": 0.72, "sites": 6}}], "film": {"cells": 6, "atoms_in_a_cell": {"La": 20, "O": 70, "Si": 20}, "atoms_of_all_its_cells_by_number_of_bonds_in_r2scan": {"La": {"6": 12, "7": 42, "8": 59, "9": 7}, "O": {"2": 26, "3": 247, "4": 147}, "Si": {"4": 120}}, "density_in_r2scan_rvv10_g_per_cm3": 4.7, "static_dielectric_constant_in_r2scan": 13.55, "electronic_dielectric_constant_in_r2scan": 3.26, "gap_in_hse06_ev": 5.83, "gap_in_r2scan_ev": 4.61, "cells_found_to_trap_one_hole_stably_with_nothing_added_in_hse06": "6 of 6", "level_of_that_hole_above_valence_edge_in_hse06_ev": {"mean": 1.02, "standard_deviation": 0.19, "sites": 6}, "cells_found_to_trap_one_electron_stably_with_nothing_added_in_hse06": "6 of 6", "level_of_that_electron_above_valence_edge_in_hse06_ev": {"mean": 5.15, "standard_deviation": 0.28, "sites": 6}}, "run_times": ["a batch of r²SCAN relaxations in our DFT code, 54 runs (110 to 111 atoms): 13 to 850 s each on 16 vCPUs (AMD EPYC).", "a batch of HSE06 relaxations in our DFT code, 25 runs (110 to 111 atoms): 52 to 662 s each on 16 vCPUs (AMD EPYC, Intel Xeon).", "a batch of HSE06 single points in our DFT code (111 atoms): 93 s on 16 vCPUs (AMD EPYC)."]}